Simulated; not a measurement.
{"formula": "Ca2MgBr6", "space_group": "C2/m", "property": "effective masses", "method": {"name": "r²SCAN+rVV10 without spin–orbit coupling or phonons, as the bare bands' conductivity masses, averaged over each edge's carriers at 300 K", "program": "The DFT code and BoltzTraP2 26.3.1", "known_error": "In our tests against HSE06 with spin–orbit coupling, r²SCAN's mean masses were 8% off for the electrons of 12 semiconductors and 13% off for the holes of nine, which were mostly too light."}, "notes": ["A carrier's mass is the harmonic mean over directions.", "The distance to the next band is the least at one k-point, among the states within 0.1 eV of the edge.", "The remaining notes are on the crystal's structure and ground state.", "The gap of a halide in r²SCAN+rVV10 is typically 25 to 35% too narrow, by our tests."], "structure": {"cell": {"a": 14.45, "b": 4.075, "c": 9.505, "beta": 102.19}, "sites": [["Ca", "4i", 0.3335, 0, 0.6744], ["Mg", "2a", 0, 0, 0], ["Br", "4i", 0.0233, 0, 0.2865], ["Br", "4i", 0.3094, 0, 0.3641], ["Br", "4i", 0.3716, 0, 0.9837]], "relaxed_in": "r²SCAN+rVV10", "starting_structure": "a calculated one from the Alexandria database"}, "values": {"electron_mass_mₑ": 0.42, "electron_masses_by_direction_mₑ": {"along b": 0.35, "at 21° from [101]": 0.41, "at 2° from [10−1]": 0.55}, "electron_mass_within_layers_mₑ": 0.38, "electron_density_of_states_mass_mₑ": 0.41, "effective_density_of_conduction_states_at_300_K_per_cm3": 6.7e+18, "conduction_bottom_at": "Γ", "distance_to_the_next_conduction_band_eV": 0.24, "hole_mass_mₑ": 1.3, "hole_masses_by_direction_mₑ": {"along [10−1]": 0.57, "at 25° from [101]": 3.1, "along b": 3.2}, "hole_mass_within_layers_mₑ": 3.1, "hole_density_of_states_mass_mₑ": 1.8, "effective_density_of_valence_states_at_300_K_per_cm3": 6.1e+19, "valence_top_at": "Γ", "distance_to_the_next_valence_band_eV": 0.2}, "ground_state": {"method": "r²SCAN+rVV10", "program": "dft", "energy_above_hull_meV_per_atom": 16, "magnetic_order": "none"}, "run_times": {"this_property": ["r²SCAN+rVV10 single point with band energies, 5 runs (9 atoms, 36 k-points): from 5 s (bands at 257 k-points) to 16 s (bands at 320 k-points) on 16 vCPUs, summing to 50 s.", "r²SCAN+rVV10 single point with band energies (9 atoms, 36 k-points, bands at 33 k-points): 6 s on 4 vCPUs (AMD EPYC).", "BoltzTraP2, band interpolation and Boltzmann transport (9 atoms, 6 bands, 604 irreducible k-points): 42 s on 4 vCPUs (AMD EPYC).", "Together these used 17 vCPU-minutes."]}}